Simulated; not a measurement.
{"formula": "Al5P3Se3", "space_group": "Pmm2", "property": "large polarons", "method": {"name": "r²SCAN, by Fröhlich's model and Feynman's solution of it, from the band masses, the Born charges and the vibrations at Γ", "program": "dft", "known_error": "In our tests on six simple semiconductors and halides, the electrons' coupling lay within 20% of the value that follows from measurements in five (listed by Devreese, arXiv:cond-mat/0004497) and was half of it in CuCl (whose measured phonon we took from memory), and holes, edges of d or f bands and compounds of Pb, Bi or Po weren't tested."}, "notes": ["Spin–orbit coupling is left out. Where an edge is made of the levels of Se, other than s levels, it can change that carrier's mass severalfold, and the other values change with the mass.", "Masses are in electron masses, at the polar phonons' energy from each band edge, and α is the Fröhlich coupling. The model leaves out short-range forces, which can trap a carrier whatever its α.", "Here k is in the reciprocal vectors of the cell that is given.", "The remaining notes are on the crystal's structure and ground state.", "The gap in r²SCAN is typically 20 to 30% too narrow, by our tests."], "caution": "Some of these results are doubtful; see the notes after them.", "values": {"electron_frohlich_coupling": 0.499, "electron_polaron_binding_meV": 22, "electron_polaron_mass_m_e": 0.42, "hole_frohlich_coupling": 0.935, "hole_polaron_binding_meV": 44, "hole_polaron_mass_m_e": 1.3, "mean_longitudinal_polar_phonon_meV": 45}, "structure": {"cell": {"a": 3.866, "b": 11.598, "c": 5.53}, "sites": [["Al", "1a", 0, 0, 0], ["Al", "2g", 0, 0.3379, 0.0051], ["Al", "2h", 0.5, 0.1642, 0.4965], ["P", "1c", 0.5, 0, 0.7499], ["P", "2g", 0, 0.1679, 0.2482], ["Se", "1b", 0, 0.5, 0.2512], ["Se", "2h", 0.5, 0.3387, 0.7344]], "relaxed_in": "r²SCAN", "starting_structure": "a calculated one, made by putting other elements into a structure from the Materials Project or the Crystallography Open Database and relaxing it with the learned potential PET-OMat"}, "ground_state": {"method": "r²SCAN", "program": "dft", "energy_above_hull_meV_per_atom": 5, "magnetic_order": "none"}, "notes_on_the_results": {"notes": ["ε∞ is 6.38 and ε₀ is 8.84, and 1/ε∞ − 1/ε₀, as a mean over directions, is 0.0436. The longitudinal polar modes that screen most lie between 22 and 60 meV.", "Electrons, at the zone-boundary point k = (0.5, 0.5, 0): the conductivity mass is 0.39, and α uses ⟨√m⟩² = 0.39. Summed over the polar modes, α is 0.50, and with a mean phonon of 44 meV the length √(ħ/2mω) is 14.8 Å. The polaron is bound by 22.3 meV, and its mass is 0.42. Another valley at Γ, 0.08 eV further from the gap, is left out.", "Holes, at Γ: the conductivity mass is 0.95, and α uses ⟨√m⟩² = 1.6. Summed over the polar modes, α is 0.93, and with a mean phonon of 47 meV the length √(ħ/2mω) is 7.1 Å. The polaron is bound by 44.5 meV, and its mass is 1.3. With the band's anisotropy, the coupling is taken to add to the polaron's mass as α = 1.74 would in a round band. By direction and band, the masses run from about 0.32 to 16 or more, so one mass stands for them only roughly.", "With so narrow a calculated gap, ε∞ and a light band's mass can be far off, and the polarons' values with them."]}, "run_times": {"this_property": ["r²SCAN DFPT Γ-point phonons, permittivity and Born charges with their ground state (11 atoms, 100 k-points, further k-points of its own for the field's response): 54 s on 16 vCPUs (AMD EPYC).", "r²SCAN single point with band energies, 7 runs (11 atoms, 32 k-points): from 8 s (bands at 4 k-points) to 24 s (bands at 56 k-points) on 4 vCPUs (AMD EPYC), summing to 1.7 min.", "Together these used 21 vCPU-minutes."]}}